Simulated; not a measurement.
{"formula": "AuSb2Se", "space_group": "Pmmm", "property": "Bader charges", "method": {"name": "r²SCAN, with Bader's analysis of the density", "program": "our DFT code", "known_error": "In our tests on over 100 crystals, our DFT code's and VASP's mean charges of an element differed by 0.01 e in the median, and by about 0.3 e at most, in perchlorates, where our DFT code's match a calculation with all the electrons."}, "notes": ["A Bader charge is not an oxidation state: in a salt it's usually smaller, and in an alloy it also counts how the atoms share the space.", "Our own script averages the atoms' charges, and gives any maximum of the density on a bond between two like atoms of a non-metal or metalloid to those atoms.", "Electrons between the atoms, as in an electride, count as an atom's unless the density has a maximum there.", "The values leave out spin–orbit coupling."], "structure": {"cell": {"a": 3.67, "b": 4.546, "c": 5.714}, "sites": [["Au", "1a", 0, 0, 0], ["Sb", "1c", 0, 0, 0.5], ["Sb", "1f", 0.5, 0.5, 0], ["Se", "1h", 0.5, 0.5, 0.5]], "relaxed_in": "r²SCAN", "starting_structure": "a calculated one from the Alexandria database"}, "values": {"mean_charges_e": {"Au": -0.54, "Sb": 0.6, "Se": -0.66}, "mean_basin_volumes_Å3": {"Au": 24.6, "Sb": 23.3, "Se": 24.2}}, "ground_state": {"method": "r²SCAN", "program": "our DFT code", "energy_above_hull_meV_per_atom": 107, "magnetic_order": "none"}, "run_times": {"this_property": ["Our DFT code, r²SCAN single point with Bader charges (4 atoms, 2,268 k-points): 29 s on 4 vCPUs (Intel Xeon)."]}}